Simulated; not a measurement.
{"formula": "CrMnAs2", "space_group": "P-3m1", "property": "electric field gradients and quadrupole couplings", "method": {"name": "r²SCAN", "program": "dft", "known_error": "In our tests on 74 crystals, none a known magnet or with a U, 83 quadrupole couplings lay typically 10% from the measured ones, but small ones can be far off, and in four salts with nearly degenerate d orbitals Fe's Mössbauer splittings were mostly 1.6 to 3 times too large."}, "notes": ["The gradients are those of the magnetic state, whose order, uneven filling of the orbitals or slight distortion can give a site a gradient or an asymmetry that the structure's symmetry forbids.", "The remaining notes are on the crystal's structure and ground state.", "r²SCAN puts the magnetic metals Cr, Fe and Co too low in energy beside many of their compounds, so one that has been made can seem unstable, most of all where that element is among its competing phases.", "r²SCAN can give a metal moments that are too large, or that the real one lacks, and can choose the wrong order."], "caution": "Some of these results are doubtful; see the notes after them.", "structure": {"cell": {"a": 3.689, "c": 5.905}, "sites": [["Cr", "1a", 0, 0, 0], ["Mn", "1b", 0, 0, 0.5], ["As", "2d", "1/3", "2/3", 0.2465]], "relaxed_in": "r²SCAN", "starting_structure": "a calculated one from the Open Quantum Materials Database"}, "values": {"sites": null}, "ground_state": {"method": "r²SCAN", "program": "dft", "energy_above_hull_meV_per_atom": 8, "magnetic_order": "ferromagnetic"}, "notes_on_the_results": {"notes": ["The gradients are for atoms at rest. Vzz is the tensor's principal value of largest size, in 10²¹ V/m², and η its asymmetry. C_Q is the size of eQVzz/h, for ⁷⁵As, which has spin 3/2 and Q = +311 mb (Stone, IAEA, INDC(NDS)-0833, 2021). None is given as a value, since a gradient at As didn't settle.", "The gradient at As didn't settle, since its Vzz of about −0.19 changes by 0.05 on a coarser mesh of k-points.", "Vzz at other sites: Cr −1.14, Mn −2.26.", "At another element's site that isn't called unsure, a coarser mesh of k-points may change the gradient by up to a quarter, or by 0.04 × 10²¹ V/m² where it is small.", "The remaining notes are on the crystal's structure and ground state.", "The crystal's relaxation began in space group P2_1/m with 8 atoms in the primitive cell, and ended within 0.03 Å of the higher symmetry of space group P-3m1.", "The crystal lies 8 meV per atom above another structure of this formula, one from OQMD in space group Pnnm."]}, "run_times": {"this_property": ["r²SCAN single point with electric field gradients, 2 runs (8 atoms, spin-polarised): 89 s (1,320 k-points) and 3.4 min (2,772 k-points) on 16 vCPUs (AMD EPYC)."]}}